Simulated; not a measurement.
{"formula": "BiMg2VO6", "space_group": "Pnma", "property": "the electronic and static permittivities, Born charges and optical vibrations at Γ", "method": {"name": "the dielectric response, starting from the crystal as relaxed in RPBE", "program": "our DFT code", "run_in": "RPBE", "as_run": ["Our DFT code calculated the response to a field and the vibrations at Γ by perturbation theory in RPBE, for the relaxed crystal. The k-mesh may be coarse for the vibrations. It wasn't refined further, since a small error in their forces would change the static permittivity by under 4%."], "by_quantity": ["birefringence: RPBE, of the electrons alone, at long wavelengths; in size", "refractive index: RPBE, of the electrons alone, at long wavelengths"], "in_general": "Perturbation theory gives the electronic permittivity and, except in most magnets, the Born charges. Where it can't take the ground state's functional, another stands in. Harmonic vibrations give the ions' part. Against measurements, r²SCAN's electronic permittivity was typically 5% off (HSE06's 2%), at worst 31% high or 66% low, and the top frequency 3%. Across 120 crystals, r²SCAN's static permittivity was typically 4% off below 20, and 21% above. Our DFT code gives the electrons' response and force constants. A repeat uses VASP. Our own scripts take slopes where runs give only forces or Berry phases, impose symmetry and sum rules, find the modes, and apply Gonze and Lee's formulas."}, "notes": ["Our DFT code calculated the response to a field and the vibrations at Γ by perturbation theory in RPBE, for the relaxed crystal. The k-mesh may be coarse for the vibrations. It wasn't refined further, since a small error in their forces would change the static permittivity by under 4%."], "structure": {"cell": {"a": 12.734, "b": 5.563, "c": 8.098}, "sites": [["Bi", "4c", 0.0876, 0.25, 0.0079], ["Mg", "4c", 0.4051, 0.25, 0.1884], ["Mg", "4c", 0.4107, 0.25, 0.803], ["V", "4c", 0.1994, 0.25, 0.4874], ["O", "4c", 0.2659, 0.25, 0.3057], ["O", "4c", 0.2867, 0.25, 0.6466], ["O", "8d", 0.0046, 0.5013, 0.8289], ["O", "8d", 0.1199, 0.5082, 0.495]], "relaxed_in": "RPBE", "starting_structure": "a calculated one from the Materials Project"}, "values": {"electronic_permittivity": 3.81, "static_permittivity": 12.5, "refractive_index": 1.953, "birefringence": 0.186, "lowest_optical_vibration_at_Γ_in_cm⁻¹": 31, "highest_vibration_at_Γ_without_the_longitudinal_shift_in_cm⁻¹": 935, "highest_vibration_at_Γ_with_the_longitudinal_shift_in_cm⁻¹": 935}, "notes_on_the_results": {"notes": ["Electronic permittivity ε∞, with the ions held: 3.60 along a, 4.29 along b and 3.55 along c, with a mean of 3.81. Well below the gap and above the vibrations, the mean gives a refractive index of 1.953, and the birefringence is 0.186.", "Born charges in e, as means over directions, with their range over an element's sites: Bi +3.25, Mg +2.40 to +2.41, V +3.25, O −2.02 to −1.63.", "Static permittivity, with the ions free and the cell held: 7.85 along a, 19.1 along b and 10.6 along c, with a mean of 12.5. Of the 8.73 that the ions add to the mean, 2.28 comes from the vibration at 59 cm⁻¹ (kinetic energy 39% Bi, 36% O and 19% V), 0.88 from that at 284 cm⁻¹ (89% O) and 0.77 from that at 374 cm⁻¹ (77% O and 18% Mg). The polar vibrations' mean frequency, weighted by what each adds and taken over inverse squares, is 94 cm⁻¹.", "Optical vibrations at Γ, without the longitudinal shift, run from 31 to 935 cm⁻¹, and number 117. The lowest one's kinetic energy is 53% O, 28% Bi and 15% V, and the highest one's 80% O and 19% V. With the field that a long polar wave brings, the polar vibrations reach 929 cm⁻¹ at most, so the highest frequency is still the 935 of one that isn't polar."]}, "run_times": {"this_calculation": ["Our DFT code, RPBE DFPT Γ-point phonons, permittivity and Born charges with their ground state (40 atoms, 16 k-points, further k-points of its own for the field's response): 1.8 min on 16 vCPUs (AMD EPYC)."]}}